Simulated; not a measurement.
{"formula": "CsYTiSe4", "space_group": "P2_1/m", "property": "electric field gradients and quadrupole couplings", "method": {"name": "r²SCAN+rVV10", "program": "dft", "known_error": "In our tests on 74 crystals, 83 quadrupole couplings of various elements lay typically 10% from the measured ones, and within 25% four times in five, though small ones can be far off."}, "notes": ["The gradients are for atoms at rest. Vzz is the tensor's principal value of largest size. A coupling is the size of eQVzz/h, for the isotope's tabulated quadrupole moment Q (Stone, IAEA, INDC(NDS)-0833, 2021). A site's number counts its element's sites in the structure's order.", "The remaining notes are on the crystal's structure and ground state.", "The gap in r²SCAN+rVV10 is typically 20 to 30% too narrow, by our tests."], "caution": "Some of these results are doubtful; see the notes after them.", "structure": {"cell": {"a": 6.749, "b": 7.034, "c": 9.751, "beta": 109.64}, "sites": [["Cs", "2e", 0.2471, 0.25, 0.4431], ["Y", "2e", 0.2841, 0.25, 0.9557], ["Ti", "2e", 0.7247, 0.25, 0.8358], ["Se", "2e", 0.9285, 0.25, 0.6814], ["Se", "2e", 0.9479, 0.25, 0.0768], ["Se", "4f", 0.4798, 0.5075, 0.801]], "relaxed_in": "r²SCAN+rVV10", "starting_structure": "a calculated one from the Alexandria database"}, "values": {"sites": {"Cs": {"Vzz_1e21_V_per_m2": -5.0, "asymmetry": 0.9, "isotope": "133Cs", "quadrupole_coupling_size_MHz": 0.415, "highest_NQR_line_MHz": 0.081}, "Y": {"Vzz_1e21_V_per_m2": 6.02, "asymmetry": 0.86}, "Ti": {"Vzz_1e21_V_per_m2": -2.49, "asymmetry": 0.88, "Vzz_axis": "at 89° to its shortest bond (to Se)", "isotope": "49Ti", "quadrupole_coupling_size_MHz": 14.9, "highest_NQR_line_MHz": 2.93}, "Se1": {"Vzz_1e21_V_per_m2": 6.56, "asymmetry": 0.28}, "Se2": {"Vzz_1e21_V_per_m2": -6.17, "asymmetry": 0.08}, "Se3": {"Vzz_1e21_V_per_m2": -2.6, "asymmetry": 0.93}}}, "ground_state": {"method": "r²SCAN+rVV10", "program": "dft", "energy_above_hull_meV_per_atom": 42, "magnetic_order": "none"}, "notes_on_the_results": {"notes": ["Where the asymmetry is near 1, Vzz's sign and axis say little."]}, "run_times": {"this_property": ["r²SCAN+rVV10 single point with electric field gradients (14 atoms, 90 k-points): 23 s on 16 vCPUs (Intel Xeon)."]}}